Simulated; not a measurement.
{"material": "amorphous Ta₈₄Zr₁₆ oxide", "nominal_atomic_percent": {"O": 70.76, "Ta": 24.56, "Zr": 4.68}, "how_its_cells_were_made": "The learned potential PET-MAD-S 1.6 cooled 6 melts of about 98 atoms (starting temperature 4200 to 4500 K) at 92 to 99 K/ps, with its pressure corrected to DFT's, to 45% of their starting temperature, and then to 300 K in a few ps. VASP, in r²SCAN+rVV10 without spin, then relaxed each glass's atoms and volume at 0 K. Springs kept the hot anions from pairing. So fast a quench leaves more disorder than a real glass has, and the composition may really crystallise or unmix.", "cell": "Number 6 of 6. One cell's values scatter about the glass's.", "atoms_in_the_cell": {"O": 70, "Ta": 24, "Zr": 5}, "structure": {"method": "A learned potential's quench, last relaxed in r²SCAN+rVV10 by our DFT code.", "cubic_cell_side_angstrom": 11.222, "positions_angstrom": {"O": [[7.35, 9.86, 4.28], [2.44, 10.8, 0.28], [4.15, 8.53, 7.88], [0.94, 9.8, 3.17], [7.91, 4.96, 6.85], [0.35, 0.97, 1.21], [4.03, 5.11, 4.37], [6.51, 7.47, 0.4], [7.45, 8.16, 6.23], [9.53, 7.78, 4.51], [10.61, 9.36, 6.22], [9.51, 10.75, 2.0], [2.24, 9.93, 8.79], [5.93, 10.2, 7.22], [4.07, 3.62, 6.98], [3.96, 2.43, 4.19], [5.36, 0.62, 4.95], [9.1, 1.77, 11.16], [10.61, 3.68, 1.58], [8.26, 0.31, 6.84], [6.33, 3.93, 4.09], [4.97, 3.42, 10.13], [2.15, 10.57, 6.11], [7.43, 5.92, 4.49], [3.49, 10.47, 3.9], [8.71, 4.99, 0.17], [4.27, 5.45, 1.76], [3.55, 0.98, 9.53], [1.2, 4.15, 3.91], [5.25, 6.5, 6.9], [2.09, 2.22, 5.88], [5.74, 7.5, 3.74], [2.33, 7.89, 11.03], [0.27, 6.06, 10.41], [9.28, 3.78, 9.14], [10.24, 0.81, 4.32], [3.27, 7.87, 2.35], [2.93, 2.53, 0.85], [1.14, 5.98, 1.93], [9.62, 6.59, 8.51], [5.38, 2.86, 1.92], [0.35, 4.48, 8.06], [1.08, 7.47, 4.22], [8.46, 10.17, 10.33], [5.42, 9.94, 9.95], [11.04, 9.14, 0.18], [0.02, 0.45, 7.4], [2.62, 6.04, 8.7], [4.12, 0.9, 7.06], [0.41, 3.19, 10.5], [3.45, 8.04, 5.23], [6.57, 10.06, 1.11], [1.35, 7.97, 6.89], [9.46, 4.17, 4.0], [2.1, 5.32, 6.18], [7.26, 2.21, 5.31], [6.16, 1.84, 8.09], [9.71, 6.23, 2.27], [2.49, 3.1, 9.18], [8.03, 8.27, 2.41], [8.85, 7.7, 10.98], [7.06, 0.93, 2.82], [0.03, 8.87, 8.95], [2.82, 5.0, 11.12], [10.5, 5.85, 6.07], [6.8, 5.4, 1.96], [6.94, 7.9, 9.03], [0.39, 0.13, 10.03], [9.58, 3.19, 6.38], [1.75, 1.05, 3.73]], "Ta": [[0.29, 0.29, 2.98], [5.85, 2.11, 3.68], [7.73, 10.36, 2.51], [2.64, 6.53, 1.11], [0.82, 9.94, 7.32], [10.39, 7.5, 9.95], [10.9, 4.88, 2.88], [6.92, 9.05, 10.67], [9.72, 4.84, 7.62], [5.55, 5.71, 3.41], [8.09, 6.52, 1.19], [4.29, 3.71, 0.63], [6.46, 0.73, 6.62], [6.04, 8.09, 7.46], [9.78, 3.45, 10.96], [4.29, 2.55, 8.42], [11.1, 7.55, 5.6], [3.2, 0.76, 5.13], [1.49, 9.56, 10.57], [8.02, 4.11, 5.18], [2.64, 3.91, 5.14], [7.68, 7.9, 4.37], [1.55, 4.77, 9.44], [2.59, 8.81, 3.81]], "Zr": [[3.22, 6.86, 6.89], [9.89, 1.21, 6.2], [9.98, 11.11, 11.21], [4.2, 10.51, 8.51], [1.82, 1.5, 10.71]]}}, "density": {"method": "The volume that VASP's r²SCAN+rVV10 gave after the learned potential's quench.", "known_error": "It was 4% from the measured density (root mean square) in 45 oxide glasses and dense films.", "g_per_cm3": 6.95}, "thermal_conductivity": {"method": "Calculated by the harmonic theory of Allen and Feldman, in r²SCAN+rVV10 without spin, by our plane-wave PAW DFT code. That relaxed the cell's atoms again at its volume, to 0.003 eV/Å, and found its force constants by perturbation theory, at 500 eV and Γ. They were interpolated to 4×4×4 wavevectors, with the long-ranged forces of the Born charges. A mode's diffusivity sums its couplings to the others by the heat flux, and we gave that sum's delta function a Gaussian's standard deviation of 1.1 meV, which is four spacings of the lower half of the modes. The modes have Bose–Einstein statistics, and the structure is frozen at every temperature. Anharmonicity, the long free paths of sound waves, any electrons' heat and a film's interfaces are left out.", "known_error": "It usually reads low, and it failed its check on films. For about 55 bulk oxide glasses at room temperature, it gave a median 0.8 of the measured value, and 0.65 to 1.1 for eight in ten. About a quarter of those were measured as diffusivities, which we multiplied by our own heat capacities. For 19 oxide and nitride films the median was 0.8 too, but that range was 0.5 to 1.6, and it predicted the changes between one laboratory's films no better than assuming none. In–Zn and In–Ga–Zn oxides read 0.45 to 0.75, and no oxide of Hf or Zr could be checked. Other temperatures are nearly unchecked, and the cold values can be much lower still, as Si₃N₄'s was at 100 K.", "at_300_k_w_per_m_k": 0.663, "along_x_y_and_z_at_300_k_w_per_m_k": [0.646, 0.667, 0.677], "by_temperature_w_per_m_k": {"100 K": 0.348, "150 K": 0.466, "200 K": 0.552, "250 K": 0.615, "300 K": 0.663, "400 K": 0.726, "500 K": 0.764, "600 K": 0.787}}, "dielectric_response": {"method": "Perturbation theory in r²SCAN+rVV10 by our DFT code, on a shifted 2×2×2 mesh, with the ions' part from the harmonic modes at Γ. One soft mode can dominate that part in a cell.", "known_error": "These weren't themselves checked against measurements. In 356 oxide cells both constants were a median 2% above those of a method in VASP, whose static constant erred by about 25% against measured oxides. That one was 1.6 to 1.8 times too high for five of nine films with much La or Zr, and only 0.4 to 0.6 of the four highest measured constants, those of Nb₂O₅, SrTa₂O₆, LaLuO₃ and a bismuth borate.", "electronic_dielectric_constant": 4.17, "static_dielectric_constant": 17.6, "mean_born_charges_e": {"O": -2.46, "Ta": 6.06, "Zr": 5.42}}, "run_times": ["r²SCAN+rVV10 relaxation, perturbation theory with a field and Allen–Feldman sums in our DFT code (99 atoms): 584 s on 16 vCPUs (AMD EPYC)."]}